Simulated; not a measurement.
{"formula": "BaSnS3", "space_group": "Pnma", "property": "point defect", "of": {"defect": "K on Ba's site"}, "method": {"name": "HSE06 supercell at one k-point, with the atoms held where r²SCAN+rVV10 left them after a search in PBEsol, and corrected for its size", "program": "VASP 6.6.1, with our DFT code for the band gap and the permittivities, and pydefect 0.10.1 for the correction"}, "notes": ["Charges from +3 to −1 were calculated, in a supercell of 80 atoms whose images lie 11.6 Å apart. There, at one mean-value k-point, away from Γ, VASP relaxed 15 defect structures with PBEsol, and then, with r²SCAN+rVV10, the best at each charge that the defect held. A relaxation stops, often at its first step in the second functional, once it is predicted to gain under 4 meV more in the first or 8 meV in the second, and that gain is counted. One that runs out of steps may have up to 50 meV left. The size correction (after Kumagai and Oba) uses a static permittivity of 12 to 20 by axis.", "VASP then ran HSE06 on three of the defect's structures and on the perfect cell, with the atoms held. Those are the states that were stable in r²SCAN or might become so, and the hybrid hasn't tested any other charge. The valence-band top is the perfect cell's highest level, moved by r²SCAN's step from its k-point to the true top, and the gap of 1.7 eV is HSE06's by our DFT code. These values leave out spin–orbit coupling, which hardly changes the ground state's gap.", "This K has no valence electron left to give once the defect's charge is −1, so at +1 the further holes are on the host's atoms. Only the nearest neighbours are listed, so longer bonds may be left out.", "The remaining notes are on the crystal's structure and ground state.", "The gap in r²SCAN+rVV10 is typically 20 to 30% too narrow, by our tests."], "caution": "Some of these results are doubtful; see the notes after them.", "structure": {"cell": {"a": 8.533, "b": 3.933, "c": 14.56}, "sites": [["Ba", "4c", 0.0775, 0.25, 0.174], ["Sn", "4c", 0.3322, 0.25, 0.9427], ["S", "4c", 0.21, 0.25, 0.7903], ["S", "4c", 0.3387, 0.25, 0.5025], ["S", "4c", 0.4719, 0.25, 0.1011]], "relaxed_in": "r²SCAN+rVV10", "starting_structure": "a calculated one from the Materials Project"}, "values": {"host_band_gap_eV": 1.69, "stable_charges": null, "transition_levels": [{"charges": "+1/-1", "above_valence_band_eV": null, "below_conduction_band_eV": null}]}, "ground_state": {"method": "r²SCAN+rVV10", "program": "our DFT code", "energy_above_hull_meV_per_atom": 0, "magnetic_order": "none"}, "notes_on_the_results": {"notes": ["A carrier is widely spread in the hybrid. In so small a cell its exchange with itself and the size correction then make its level too deep, so that isn't settled.", "A charge of +2 isn't counted, since its last carriers are probably the band's own, which only so small a cell holds near the defect.", "As the Fermi level rises through the gap, the defect's charge seems to go from +2 to +1, then −1. (+2/+1) isn't settled, and came out 0.06 eV above the valence-band top and 1.62 eV below the conduction-band bottom. (+1/−1) isn't settled: at a charge of 0, the search for a trapped hole found only one that has at most a quarter of its orbital on any one atom, and whose depth this method can't give. Such a carrier can still be a small polaron that one atom shares with its neighbours. By r²SCAN or r²SCAN+rVV10, with the self-interaction taken out, most that we examined had over two thirds of their orbital on seven atoms. Whatever that state's energy, the charges +1 and −1 cross 0.37 eV above the valence-band top and 1.31 eV below the conduction-band bottom, so the acceptor level is at least that deep. The charge of +1 may not be stable at all, since the state at a charge of 0 may lie lower.", "Counting from the valence-band top, the study from r²SCAN+rVV10's energies, in the same gap, has (+1/−1) unsettled at 0.28 eV.", "At a charge of −1, it has 9 S at 3.19 to 3.58 Å and 2 Ba at 3.84 Å, where Ba had 9 S at 3.17 to 3.53 Å and 2 Ba at 3.93 Å. At a charge of +1, it has 7 S at 3.01 to 3.13 Å, where Ba had 9 S at 3.17 to 3.53 Å (of which 2 S are now 3.81 Å away), and lies 0.4 Å off the site, and 2 S atoms have moved 0.9 Å off their sites, and two S have formed a bond of 2.11 Å. At a charge of +2, with one unpaired electron, it has 7 S at 3.04 to 3.12 Å, where Ba had 9 S at 3.17 to 3.53 Å (of which 2 S are now 3.78 to 3.85 Å away), and lies 0.5 Å off the site, and 2 S atoms have moved 0.9 Å off their sites, and two S have formed a bond of 2.11 Å.", "At a charge of +2 a carrier has a wide orbital, which in so small a cell gains up to 0.07 eV too much by exchange with itself, so it may be bound that much less.", "That near the valence-band top, and at so high a charge, (+2/+1) may not lie in the gap at all, given the error of the correction for the cell's size."], "on_the_method": {"known_error": "Only two deep acceptors' levels were checked, which were 0.06 and 0.13 eV deeper than measured."}}, "run_times": {"this_property": ["Our DFT code, r²SCAN single point, 2 runs (20 atoms): 16 s (20 k-points) and 21 s (84 k-points) on 4 vCPUs (AMD EPYC).", "Our DFT code, r²SCAN single point with band energies, 2 runs (20 atoms, 20 k-points): 7 s (bands at 25 k-points) and 12 s (bands at 46 k-points) on 16 vCPUs (AMD EPYC).", "Our DFT code, r²SCAN single point with band energies (20 atoms, 20 k-points, bands at 7 k-points): 9 s on 4 vCPUs (AMD EPYC).", "Our DFT code, HSE06 single point with band energies (20 atoms, 32 k-points, bands at 4 k-points): 2.7 min on 32 vCPUs (AMD EPYC).", "Our DFT code, r²SCAN single point with band energies (20 atoms, 42 k-points, bands at 4 k-points): 19 s on 4 vCPUs (AMD EPYC).", "Our DFT code, r²SCAN DFPT Γ-point phonons, permittivity and Born charges with their ground state (20 atoms, 48 k-points, further k-points of its own for the field's response): 87 s on 16 vCPUs (AMD EPYC).", "pydefect, finite-size charge corrections, 27 runs: 2 to 7 s each on 4 vCPUs (AMD EPYC), summing to 82 s.", "Its runs, timed or not, include those on the perfect crystal, and the semilocal search for the defect's structures."]}}